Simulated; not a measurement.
{"formula": "CaSiO3", "space_group": "Pm-3m", "property": "infrared spectrum", "method": {"name": "r²SCAN, from the harmonic vibrations at Γ and the Born charges", "program": "dft", "known_error": "In our tests of r²SCAN on 200 measured infrared and Raman lines of 41 crystals, half of the frequencies were within 1.6% and nine in ten within 7%, soft ones worst, but no intensity was compared with a measurement."}, "notes": ["By symmetry, the optical modes are 3T1u, seen in infrared spectra alone; and T2u, seen in neither.", "Only a few kinds of bond are examined in naming a mode's motion, so it may also stretch others.", "The lines are at their harmonic, transverse frequencies. Stability away from Γ wasn't calculated. Intensities are areas, averaged over directions and for a mole of the formula as it's written. A relative one has the largest as 100, and is null where symmetry forbids the line. Only the main shares of the kinetic energy are given.", "The remaining notes are on the crystal's structure and ground state.", "The gap in r²SCAN is typically 20 to 30% too narrow, by our tests."], "caution": "The crystal's structure or ground state is in some doubt; see the notes after the results.", "values": {"infrared_active_lines": 3, "strongest_line_cm-1": 418, "its_intensity_km_per_mol": 2913, "total_intensity_km_per_mol": 5164, "highest_polar_longitudinal_frequency_cm-1": 900, "lines": [{"frequency_cm-1": 234, "symmetry": "T1u", "relative_intensity": 49, "raman_active": false, "kinetic_energy": "Ca 63%, O 32%"}, {"frequency_cm-1": 361, "symmetry": "T2u", "relative_intensity": null, "raman_active": false, "kinetic_energy": "O 100%"}, {"frequency_cm-1": 418, "symmetry": "T1u", "relative_intensity": 100, "raman_active": false, "kinetic_energy": "Si 68%, O 30%", "motion": "stretches Si–O"}, {"frequency_cm-1": 738, "symmetry": "T1u", "relative_intensity": 28, "raman_active": false, "kinetic_energy": "O 96%", "motion": "stretches Si–O"}]}, "structure": {"cell": {"a": 3.571}, "sites": [["Ca", "1a", 0, 0, 0], ["Si", "1b", 0.5, 0.5, 0.5], ["O", "3c", 0, 0.5, 0.5]], "relaxed_in": "r²SCAN", "starting_structure": "a calculated one from the Materials Project"}, "ground_state": {"method": "r²SCAN", "program": "dft", "energy_above_hull_meV_per_atom": 195, "magnetic_order": "none"}, "notes_on_the_results": {"notes": ["The Born charges, as means over directions and each element's atoms, are 2.57 for Ca, 4.12 for Si and −2.23 for O. A line's dipole needn't follow from the mean Born charges, since their principal values run from −3.04 to −1.83 for O. A flat surface's strongest phonon polariton, at which the permittivity is −1, lies at 847 cm⁻¹, and most of its motion is that of lines of higher frequency than the one at 418 cm⁻¹.", "The remaining notes are on the crystal's structure and ground state.", "The crystal lies 195 meV per atom above another structure of this formula, a measured one (COD 9005777) in space group P-1."]}, "run_times": {"this_property": ["r²SCAN DFPT Γ-point phonons, permittivity and Born charges with their ground state (5 atoms, 256 k-points, further k-points of its own for the field's response): 8 s on 4 vCPUs (Intel Xeon 6975P-C)."]}}